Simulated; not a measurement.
{"reaction": "Cu(hfac)(PF3) → Cu(hfac) + PF3", "what": "Loss of PF3 from (hexafluoroacetylacetonato)(trifluorophosphine)copper as a neutral molecule, in the gas", "ligands": {"hfac": "hexafluoroacetylacetonato", "PF3": "trifluorophosphine"}, "about": "Each species is calculated as one uncharged molecule in vacuum, in its lowest form found, whatever its form in a real solid, liquid or vapour. Molecules are chosen to fill series, and some have never been made.", "series": ["Loss of L from Cu(hfac)L as a neutral molecule, in the gas", "Loss of PF3 from Cu(PF3)Z as a neutral molecule, in the gas"], "method": {"program": "The DFT code, in Gaussian basis sets, with all electrons and scalar relativity (X2C).", "structures": "Shapes, conformers and spins were searched with the learned potential OrbMol-v2. The lowest few of each spin were then relaxed in PBE0-D3(BJ), which also gave the harmonic vibrations. That used x2c-TZVPPall on C and H, and the energies' basis on other atoms.", "energies": "Single points on those structures, each with a search for lower electronic states, in x2c-TZVPPall (quadruple zeta from K on) with added diffuse functions, and with no counterpoise correction. Open shells are unrestricted, and so is a singlet where that lowers it. Each species has the spin that is lowest in ωB97M-V, which is the main method. ωB97M(2) is a double hybrid. Its second-order term can fail badly for a partly filled d shell, above all in the first row.", "CCSD(T)": "On restricted Hartree–Fock orbitals, in x2c-TZVPPall, plus MP2's change on going to x2c-QZVPPall with added diffuse functions. Hf to Hg instead have cc-pwCVTZ-PP and cc-pwCVQZ-PP, with core potentials. The valence is correlated, with any shells just under it, and the rest is frozen. It isn't extrapolated to a complete basis.", "thermal_terms": "An ideal gas at 1 bar, of rigid rotors with PBE0-D3(BJ)'s unscaled harmonic vibrations. The entropy of modes under about 100 cm⁻¹ is damped by Grimme's formula. Only one conformer counts, so entropies and free energies of floppy molecules are rough. All the methods share these terms, and the spin–orbit shift.", "charges_and_bond_orders": "Intrinsic charges and spin populations come from the DFT code's own form of intrinsic atomic orbitals, and bond orders are Wiberg–Mayer indices in similar orbitals.", "spin_orbit_coupling": "Only degenerate radicals' first-order lowering is counted, from their PBE0 orbitals, or for a free atom from the DFT code's built-in PBE atom."}, "check_against_measurements": "On 25 measured binding enthalpies of neutral ligands (mostly CO on transition metals, and amines and ethers on group 13), ωB97M-V is off by a mean of 13 kJ/mol (12%), and misses the marks that were set beforehand. Its changes between like molecules are 52% off, and 23 of the 27 clear ones have the right sign. The other methods' mean errors are PBE0-D3(BJ) 14% (a miss), r²SCAN-D4 17% (a miss), ωB97M(2) 27% (a miss), CCSD(T) 9.9% on 18. CCSD(T)'s leaves out 2 cases with a free Cu atom or opposed spins, withheld by a rule made after this check showed that such values can be far off.", "check_of_the_search": "Of 139 random reactions that were searched again, with 2.5 times the effort and other random starts, 0 of 263 species and 2 of 32 saddles came out over 4 kJ/mol lower. The largest fall in a barrier was 41 kJ/mol (13%). The reaction enthalpies moved by a mean of 0.1 kJ/mol (0.04%). That leaves out 1 whose repeat hadn't ended.", "products_less_reactants": {"enthalpy_at_298_K_kJ_per_mol": {"ωB97M-V": 129.1, "PBE0-D3(BJ)": 142.7, "r²SCAN-D4": 175.2, "ωB97M(2)": 156.4, "CCSD(T)": 139.5}, "agreement": "The 5 values agree on its sign. They span 46 kJ/mol, or 36% of ωB97M-V's.", "its_parts_kJ_per_mol": {"ωB97M-V electronic energy": 136.2, "spin–orbit shift": 0.0, "PBE0-D3(BJ) zero-point energy": -5.6, "heating to 298 K": -1.5}, "PBE0-D3(BJ)_entropy_at_298_K_J_per_mol_K": 162, "ωB97M-V_Gibbs_energy_at_1_bar_kJ_per_mol": {"298 K": 81, "500 K": 45, "700 K": 10}, "D3(BJ)_dispersion's_part_of_PBE0's_value_kJ_per_mol": 8.1}, "the_broken_bond_in_PBE0-D3(BJ)": {"ligand": "PF3", "distances_Å": {"Cu–P": 2.077}, "bond_order": 0.64, "relaxed_force_constant_N_per_m": 195, "ligand's_intrinsic_charge_e": 0.09, "ligand's_Bader_charge_e": 0.1, "electronic_energy_to_part_the_unrelaxed_fragments_kJ_per_mol": 164, "their_relaxation_afterwards_kJ_per_mol": {"the rest": -12, "the ligand": -3}}, "ceilings_on_the_rate": {"method": "A rough ceiling, as no path was searched: the equilibrium constant, times the rate at which the two products would rejoin if every collision of hard spheres 5 Å across did so, and at most kT/h. A barrier to rejoining, a change of spin or the need to line up makes the real rate lower, perhaps by powers of ten. It's the forward rate alone, in the high-pressure limit, so a small molecule at a reactor's pressure can be far slower, and a surface far faster. The rates aren't checked against measurements, and an error of 10 kJ/mol changes one 8-fold at 300 °C. The methods share their entropies, whose error can be tenfold too, and isn't in the spread.", "200 °C": {"log10_of_the_rate_per_s": {"ωB97M-V": 4.1, "PBE0-D3(BJ)": 2.6, "r²SCAN-D4": -1.0, "ωB97M(2)": 1.1, "CCSD(T)": 3.0}, "spread_across_methods_in_powers_of_ten": 5.1, "in_ωB97M-V": {"set_by": "the products' parting", "ΔH_kJ_per_mol": 127, "log10_of_the_prefactor_of_exp(−ΔH/RT)_per_s": 18.1}}, "300 °C": {"log10_of_the_rate_per_s": {"ωB97M-V": 6.6, "PBE0-D3(BJ)": 5.4, "r²SCAN-D4": 2.4, "ωB97M(2)": 4.2, "CCSD(T)": 5.7}, "spread_across_methods_in_powers_of_ten": 4.2, "in_ωB97M-V": {"set_by": "the products' parting", "ΔH_kJ_per_mol": 125, "log10_of_the_prefactor_of_exp(−ΔH/RT)_per_s": 18.1}}, "400 °C": {"log10_of_the_rate_per_s": {"ωB97M-V": 8.4, "PBE0-D3(BJ)": 7.4, "r²SCAN-D4": 4.8, "ωB97M(2)": 6.3, "CCSD(T)": 7.6}, "spread_across_methods_in_powers_of_ten": 3.6, "in_ωB97M-V": {"set_by": "the products' parting", "ΔH_kJ_per_mol": 124, "log10_of_the_prefactor_of_exp(−ΔH/RT)_per_s": 18.0}}}, "species": [{"species": "Cu(hfac)(PF3)", "name": "(hexafluoroacetylacetonato)(trifluorophosphine)copper", "formula": "C5HCuF9O2P", "spin": "singlet", "starts_relaxed": {"by the learned potential": 40, "by DFT, until clearly higher": 3}, "in_PBE0-D3(BJ)": {"bonds_to_the_centre": [{"ligand": "hfac", "count": 1, "binds": "by 2 of its 2 possible donor atoms", "distances_Å": {"Cu–O": [1.942, 1.942]}, "sum_of_those_bonds'_orders": 0.4, "ligand's_intrinsic_charge_e": -0.78}, {"ligand": "PF3", "count": 1, "distances_Å": {"Cu–P": 2.077}, "bond_order": 0.64, "relaxed_force_constant_N_per_m": 195, "ligand's_intrinsic_charge_e": 0.09}], "angles_degrees": {"O–Cu–O": [95], "O–Cu–P": [133]}, "centre's_charge_e": {"intrinsic": 0.69, "Bader": 0.65}, "dipole_moment_D": 2.37, "highest_filled_level_eV": -7.74, "orbital_gap_eV": 5.13, "zero_point_energy_kJ_per_mol": 204.6, "entropy_at_298_K_J_per_mol_K": 586, "strongest_harmonic_infrared_bands_[cm⁻¹,km/mol]": [[918, 748], [1197, 501], [1238, 476], [1281, 454], [1701, 410]], "atoms_Å": "Cu 0.000 0.000 0.000; F -2.194 1.630 -3.712; C -1.137 0.859 -3.966; F -0.494 1.379 -5.013; F -1.579 -0.348 -4.316; C -0.250 0.753 -2.713; O -0.847 0.262 -1.728; C 1.069 1.194 -2.795; C 1.942 1.135 -1.711; C 3.381 1.648 -1.901; F 3.613 2.093 -3.137; F 4.250 0.669 -1.650; F 3.625 2.647 -1.054; O 1.720 0.710 -0.555; H 1.426 1.593 -3.729; F -0.680 -2.319 1.951; P -0.690 -0.775 1.799; F -2.151 -0.483 2.233; F 0.025 -0.389 3.122"}}, {"species": "Cu(hfac)", "name": "(hexafluoroacetylacetonato)copper", "formula": "C5HCuF6O2", "spin": "singlet", "spins_tried": ["singlet", "triplet"], "starts_relaxed": {"by the learned potential": 30, "by DFT, until clearly higher": 4}, "in_PBE0-D3(BJ)": {"bonds_to_the_centre": [{"ligand": "hfac", "count": 1, "binds": "by 2 of its 2 possible donor atoms", "distances_Å": {"Cu–O": [1.897, 1.897]}, "sum_of_those_bonds'_orders": 0.55, "ligand's_intrinsic_charge_e": -0.76}], "angles_degrees": {"O–Cu–O": [110]}, "centre's_charge_e": {"intrinsic": 0.76, "Bader": 0.74}, "dipole_moment_D": 2.57, "highest_filled_level_eV": -7.0, "orbital_gap_eV": 4.3, "zero_point_energy_kJ_per_mol": 176.5, "entropy_at_298_K_J_per_mol_K": 475, "strongest_harmonic_infrared_bands_[cm⁻¹,km/mol]": [[1197, 508], [1225, 279], [1237, 415], [1288, 374], [1522, 434]], "atoms_Å": "Cu 0.000 0.000 0.000; F -2.976 2.127 3.443; C -1.777 1.558 3.316; F -1.729 0.519 4.149; F -0.861 2.445 3.707; C -1.475 1.092 1.879; O -0.338 0.563 1.779; C -2.459 1.305 0.907; C -2.400 0.966 -0.449; C -3.621 1.309 -1.325; F -4.114 0.197 -1.870; F -3.256 2.127 -2.312; F -4.604 1.901 -0.646; O -1.486 0.406 -1.107; H -3.364 1.785 1.241"}}, {"species": "PF3", "name": "phosphorus trifluoride", "formula": "F3P", "smiles": "FP(F)F", "spin": "singlet"}], "run_times": ["search over shapes, conformers and spins, with the learned potential OrbMol-v2, 3 runs (4 to 19 atoms): 13 to 115 s each on 4 vCPUs (AMD EPYC).", "PBE0-D3(BJ) relaxations and vibrations, in the DFT code (19 atoms): 621 s on 16 vCPUs (AMD EPYC).", "single points in four functionals, with PBE0's charges and bond orders, in the DFT code (19 atoms): 149 s on 16 vCPUs (AMD EPYC).", "PBE0-D3(BJ) relaxations and vibrations, in the DFT code (15 atoms): 491 s on 8 vCPUs (AMD EPYC).", "single points in four functionals, with PBE0's charges and bond orders, in the DFT code (15 atoms): 517 s on 8 vCPUs (AMD EPYC).", "PBE0-D3(BJ) relaxations and vibrations, in the DFT code (4 atoms): 23 s on 4 vCPUs (AMD EPYC).", "single points in four functionals, with PBE0's charges and bond orders, in the DFT code (4 atoms): 13 s on 4 vCPUs (AMD EPYC).", "CCSD(T) in a triple-zeta basis, and MP2 in a quadruple-zeta one, in the DFT code (19 atoms): 54 s on one H200.", "CCSD(T) in a triple-zeta basis, and MP2 in a quadruple-zeta one, in the DFT code (15 atoms): 38 s on one H100.", "CCSD(T) in a triple-zeta basis, and MP2 in a quadruple-zeta one, in the DFT code (4 atoms): 8 s on 4 vCPUs (AMD EPYC).", "PBE0-D3(BJ) single points of the two unrelaxed fragments, in the DFT code (15 atoms): 56 s on 8 vCPUs (AMD EPYC)."]}